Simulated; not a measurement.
{"formula": "Nb3GeC", "space_group": "Cmcm", "property": "Bader charges", "method": {"name": "r²SCAN, with Bader's analysis of the density", "program": "our DFT code", "known_error": "In our tests on over 100 crystals, our DFT code's and VASP's mean charges of an element differed by 0.01 e in the median, and by about 0.3 e at most, in perchlorates, where our DFT code's match a calculation with all the electrons."}, "notes": ["Sites are numbered by element in the order of the structure's list, and are given only where an element's atoms differ by 0.05 e or more.", "A Bader charge is not an oxidation state: in a salt it's usually smaller, and in an alloy it also counts how the atoms share the space.", "Our own script averages the atoms' charges, and gives any maximum of the density on a bond between two like atoms of a non-metal or metalloid to those atoms.", "Electrons between the atoms, as in an electride, count as an atom's unless the density has a maximum there."], "values": {"mean_charges_e": {"Nb": 1.07, "Ge": -1.33, "C": -1.88}, "charges_of_unlike_sites_e": {"Nb1": 1.11, "Nb2": 1.05}, "mean_basin_volumes_Å3": {"Nb": 14.4, "Ge": 19.1, "C": 11.5}}, "structure": {"cell": {"a": 3.343, "b": 10.566, "c": 8.358}, "sites": [["Nb", "4c", 0, 0.052, 0.25], ["Nb", "8f", 0, 0.3663, 0.0529], ["Ge", "4c", 0, 0.7445, 0.25], ["C", "4a", 0, 0, 0]], "relaxed_in": "r²SCAN", "starting_structure": "a calculated one, made by putting other elements into a structure from the Materials Project or the Crystallography Open Database and relaxing it with the learned potential PET-OMat"}, "ground_state": {"method": "r²SCAN", "program": "our DFT code", "energy_above_hull_meV_per_atom": 0, "magnetic_order": "none"}, "run_times": {"this_property": ["Our DFT code, r²SCAN single point with Bader charges (10 atoms, 600 k-points): 30 s on 4 vCPUs (AMD EPYC)."]}}